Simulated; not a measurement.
{"material": "β-In₀.₅Ga₁.₅O₃/β-Al₀.₂₅In₀.₅Ga₁.₂₅O₃ on β-Al₀.₂₅In₀.₅Ga₁.₂₅O₃(001)", "family": "junctions of β-Ga₂O₃'s alloys", "design": {"substrate": "beta-Al0.25In0.5Ga1.25O3", "face": "001", "first": "beta-In0.5Ga1.5O3", "second": "beta-Al0.25In0.5Ga1.25O3"}, "junction": "β-In₀.₅Ga₁.₅O₃/β-Al₀.₂₅In₀.₅Ga₁.₂₅O₃ on β-Al₀.₂₅In₀.₅Ga₁.₂₅O₃(001)", "structure": "β-gallia", "substrate": "β-Al₀.₂₅In₀.₅Ga₁.₂₅O₃", "face": "(001)", "method": {"program": "dft", "version": "0.2.0 for most permittivities and relaxations of superlattices", "settings": "PAW at 520 eV. Each layer is relaxed in r²SCAN as a strained bulk crystal. Its band edges are those of a dielectric-dependent hybrid, which is PBE0 with its share of exact exchange set once to the inverse of the layer's electronic permittivity in r²SCAN. r²SCAN adds the shifts from a finer k-mesh and from spin–orbit coupling. The potentials at the atoms of an r²SCAN superlattice line up the two layers, whose middles are held while the interfaces relax, and the barriers are the mean of its two interfaces'."}, "check_against_measurements": {"summary": "The barrier for electrons was compared with 10 measured junctions of β-(Al,Ga)₂O₃ on β-Ga₂O₃ (Bhuiyan et al., 2020, 2021 and 2023; Wakabayashi et al., 2018), each a valence offset from photoemission plus measured gaps, with up to 52% Al, which was rounded to eighths. Its mean error was 0.07 eV in a value and 0.12 eV in a change between two junctions, but nine of the ten come from one laboratory and are uncertain by 0.15 to 0.2 eV, and four are on (100), which isn't offered here since its calculated value depends by up to 0.2 eV on where the alloy's cell is cut. The barrier for holes, on which the type of alignment rests, failed its check, and the face's effect, alloys with In or more Al, other substrates and the gaps are unchecked.", "properties": {"barrier for electrons": {"bar": "met", "least_change_taken_as_resolved": "0.2 eV"}}, "failed": {"barrier for holes": "an error in a change of 0.133 eV, against a bar of 0.06 and 0.125 for predicting no change"}}, "warnings": "An alloy is one small ordered cell, the interfaces are undoped, and the atoms don't vibrate. Whether a layer could be grown, or would relax its strain, separate or take another structure, is untested.", "definitions": "The barrier for electrons is the second layer's conduction edge less the first's, and that for holes is the first's valence edge less the second's. Of the four methods, the last is the result, and the only one that the check against measurements speaks of. The substrate only sets the lattice in the plane. Strain is positive under tension, against a lattice that in an alloy is interpolated linearly between calculated ones.", "barriers_from_the_first_layer_into_the_second_eV": {"r²SCAN": {"electrons": 0.132, "holes": -0.115}, "HSE06": {"electrons": 0.114, "holes": -0.119}, "dielectric-dependent hybrid": {"electrons": 0.14, "holes": -0.073}, "that hybrid with spin–orbit coupling": {"electrons": 0.14, "holes": -0.073}}, "calculated_alignment": "between straddling and staggered, as one barrier is under 0.1 eV", "layers": [{"material": "β-In₀.₅Ga₁.₅O₃", "is_an_ordered_model_of_an_alloy": true, "strains_along_the_cell_vectors_in_the_plane_percent": [-0.44, -0.51], "principal_strains_in_the_plane_percent": [-0.51, -0.44], "strain_along_the_growth_percent": 0.55, "mean_bonds_A": {"In–O": 2.146, "Ga–O": 2.024, "Ga–O in tetrahedra": 1.849}, "electronic_permittivity_r2scan": 3.84, "share_of_exact_exchange": 0.26, "orbitals_of_the_edges_r2scan": {"valence": {"O 2p": 0.985, "Ga 3d": 0.011}, "conduction": {"O 2s": 0.298, "O 2p": 0.023, "In 5s": 0.195, "Ga 4s": 0.47, "Ga 4p": 0.011}}, "gap_eV": {"r²SCAN": 2.537, "HSE06": 3.648, "dielectric-dependent hybrid": 4.458, "that hybrid with spin–orbit coupling": 4.459}, "structure_before_relaxing_A": {"symbols": ["O", "O", "O", "O", "O", "O", "O", "O", "O", "O", "O", "O", "In", "Ga", "In", "Ga", "Ga", "Ga", "Ga", "Ga"], "cell": [[12.562, 0.0, 0.0], [0.0, 3.117, 0.0], [-1.31784, 0.0, 5.782738]], "positions": [[1.927768, 0.0, 0.636101], [8.208768, 1.5585, 0.636101], [5.892067, 0.0, 1.486164], [12.173067, 1.5585, 1.486164], [9.812878, 0.0, 2.527057], [3.531878, 1.5585, 2.527057], [1.431282, 0.0, 3.255681], [7.712282, 1.5585, 3.255681], [5.352093, 0.0, 4.296574], [-0.928907, 1.5585, 4.296574], [9.316393, 0.0, 5.146637], [3.035393, 1.5585, 5.146637], [7.877118, 0.0, 1.81578], [1.596118, 1.5585, 1.81578], [3.367042, 0.0, 3.966958], [9.648042, 1.5585, 3.966958], [11.161263, 0.0, 1.185461], [4.880263, 1.5585, 1.185461], [0.082897, 0.0, 4.597277], [6.363897, 1.5585, 4.597277]]}, "structure_after_relaxing_A": {"symbols": ["O", "O", "O", "O", "O", "O", "O", "O", "O", "O", "O", "O", "In", "Ga", "In", "Ga", "Ga", "Ga", "Ga", "Ga"], "cell": [[12.562, 0.0, 0.0], [0.0, 3.117, 0.0], [-1.316937, 0.0, 5.797598]], "positions": [[1.804021, -0.0, 0.592057], [8.292474, 1.5585, 0.567909], [5.762143, -0.0, 1.471811], [12.143055, 1.5585, 1.462234], [9.944968, 0.0, 2.621492], [3.424149, 1.5585, 2.384591], [1.300094, -0.0, 3.176106], [7.820913, 1.5585, 3.413007], [5.48292, 0.0, 4.325787], [-0.897992, 1.5585, 4.335364], [9.441042, 0.0, 5.205541], [2.952588, 1.5585, 5.229689], [7.878559, 0.0, 1.892466], [1.481995, 1.5585, 1.741332], [3.366504, -0.0, 3.905132], [9.763068, 1.5585, 4.056266], [11.188814, 0.0, 1.213174], [4.811865, 1.5585, 1.155273], [0.056249, -0.0, 4.584424], [6.433198, 1.5585, 4.642325]]}}, {"material": "β-Al₀.₂₅In₀.₅Ga₁.₂₅O₃", "is_an_ordered_model_of_an_alloy": true, "strains_along_the_cell_vectors_in_the_plane_percent": [0.0, 0.0], "principal_strains_in_the_plane_percent": [-0.0, 0.0], "strain_along_the_growth_percent": 0.31, "mean_bonds_A": {"In–O": 2.148, "Al–O": 1.978, "Ga–O": 2.027, "Ga–O in tetrahedra": 1.851}, "electronic_permittivity_r2scan": 3.74, "share_of_exact_exchange": 0.267, "orbitals_of_the_edges_r2scan": {"valence": {"O 2p": 0.985, "Ga 3d": 0.01}, "conduction": {"O 2s": 0.288, "O 2p": 0.052, "In 5s": 0.213, "In 5p": 0.006, "Al 3s": 0.042, "Ga 4s": 0.388, "Ga 4p": 0.01}}, "gap_eV": {"r²SCAN": 2.555, "HSE06": 3.642, "dielectric-dependent hybrid": 4.525, "that hybrid with spin–orbit coupling": 4.526}, "structure_before_relaxing_A": {"symbols": ["O", "O", "O", "O", "O", "O", "O", "O", "O", "O", "O", "O", "In", "Al", "In", "Ga", "Ga", "Ga", "Ga", "Ga"], "cell": [[12.562, 0.0, 0.0], [0.0, 3.117, 0.0], [-1.311736, 0.0, 5.742077]], "positions": [[1.928439, 0.0, 0.631628], [8.209439, 1.5585, 0.631628], [5.893636, 0.0, 1.475714], [12.174636, 1.5585, 1.475714], [9.815545, 0.0, 2.509288], [3.534545, 1.5585, 2.509288], [1.434718, 0.0, 3.232789], [7.715718, 1.5585, 3.232789], [5.356628, 0.0, 4.266363], [-0.924372, 1.5585, 4.266363], [9.321825, 0.0, 5.110448], [3.040825, 1.5585, 5.110448], [7.879035, 0.0, 1.803012], [1.598035, 1.5585, 1.803012], [3.371229, 0.0, 3.939065], [9.652229, 1.5585, 3.939065], [11.162514, 0.0, 1.177126], [4.881514, 1.5585, 1.177126], [0.08775, 0.0, 4.564951], [6.36875, 1.5585, 4.564951]]}, "structure_after_relaxing_A": {"symbols": ["O", "O", "O", "O", "O", "O", "O", "O", "O", "O", "O", "O", "In", "Al", "In", "Ga", "Ga", "Ga", "Ga", "Ga"], "cell": [[12.562, 0.0, 0.0], [0.0, 3.117, 0.0], [-1.317966, 0.0, 5.760113]], "positions": [[1.766299, 0.0, 0.635474], [8.268651, 1.5585, 0.556607], [5.742311, 0.0, 1.464606], [12.21291, 1.5585, 1.472931], [9.961927, 0.0, 2.604737], [3.356346, 1.5585, 2.324752], [1.290912, 0.0, 3.124524], [7.827367, 1.5585, 3.396143], [5.462158, 0.0, 4.278345], [-0.877947, 1.5585, 4.313792], [9.465668, 0.0, 5.19438], [2.929119, 1.5585, 5.178194], [7.884835, 0.0, 1.879591], [1.481525, 1.5585, 1.732454], [3.347924, 0.0, 3.8554], [9.784521, 1.5585, 4.044924], [11.249288, 0.0, 1.233028], [4.791067, 1.5585, 1.141314], [0.079864, 0.0, 4.574057], [6.415594, 1.5585, 4.59588]]}}], "superlattice": {"thicknesses_A": {"β-Al₀.₂₅In₀.₅Ga₁.₂₅O₃": 14.4, "β-In₀.₅Ga₁.₅O₃": 14.5}, "atoms_held": [1, 4, 7, 10, 13, 16, 19, 21, 23, 25, 26, 28, 31, 34, 37, 39, 41, 44, 46, 48, 51, 53, 54, 56, 58, 60, 63, 66, 69, 72, 75, 78, 80, 82, 85, 88, 91, 93, 95, 98], "structure_before_relaxing_A": {"symbols": ["O", "O", "O", "O", "O", "O", "O", "O", "O", "O", "O", "O", "O", "O", "O", "O", "O", "O", "O", "O", "O", "O", "O", "O", "O", "O", "O", "O", "O", "O", "In", "In", "In", "Al", "Al", "Al", "In", "In", "Ga", "Ga", "Ga", "Ga", "Ga", "Ga", "Ga", "Ga", "Ga", "Ga", "Ga", "Ga", "O", "O", "O", "O", "O", "O", "O", "O", "O", "O", "O", "O", "O", "O", "O", "O", "O", "O", "O", "O", "O", "O", "O", "O", "O", "O", "O", "O", "O", "O", "In", "In", "Ga", "Ga", "In", "In", "In", "Ga", "Ga", "Ga", "Ga", "Ga", "Ga", "Ga", "Ga", "Ga", "Ga", "Ga", "Ga", "Ga"], "cell": [[12.562, 0.0, 0.0], [0.0, 3.117, 0.0], [5.974742, 0.0, 28.894278]], "positions": [[1.766299, 0.0, 0.635474], [13.010333, 0.0, 6.395587], [11.692367, 0.0, 12.1557], [8.268651, 1.5585, 0.556607], [6.950685, 1.5585, 6.31672], [5.632719, 1.5585, 12.076833], [5.742311, 0.0, 1.464606], [4.424345, 0.0, 7.224719], [3.106379, 0.0, 12.984832], [12.21291, 1.5585, 1.472931], [10.894944, 1.5585, 7.233044], [9.576978, 1.5585, 12.993157], [9.961927, 0.0, 2.604737], [8.643961, 0.0, 8.36485], [7.325995, 0.0, 14.124963], [3.356346, 1.5585, 2.324752], [2.03838, 1.5585, 8.084865], [13.282414, 1.5585, 13.844978], [1.290912, 0.0, 3.124524], [12.534946, 0.0, 8.884637], [7.827367, 1.5585, 3.396143], [6.509401, 1.5585, 9.156256], [5.462158, 0.0, 4.278345], [4.144192, 0.0, 10.038458], [11.684053, 1.5585, 4.313792], [10.366087, 1.5585, 10.073905], [9.465668, 0.0, 5.19438], [8.147702, 0.0, 10.954493], [2.929119, 1.5585, 5.178194], [14.173153, 1.5585, 10.938307], [7.884835, 0.0, 1.879591], [6.566869, 0.0, 7.639704], [5.248903, 0.0, 13.399817], [1.481525, 1.5585, 1.732454], [12.725559, 1.5585, 7.492567], [11.407593, 1.5585, 13.25268], [3.347924, 0.0, 3.8554], [2.029958, 0.0, 9.615513], [9.784521, 1.5585, 4.044924], [8.466555, 1.5585, 9.805037], [11.249288, 0.0, 1.233028], [9.931322, 0.0, 6.993141], [8.613356, 0.0, 12.753254], [4.791067, 1.5585, 1.141314], [3.473101, 1.5585, 6.901427], [14.717135, 1.5585, 12.66154], [12.641864, 0.0, 4.574057], [11.323898, 0.0, 10.33417], [6.415594, 1.5585, 4.59588], [5.097628, 1.5585, 10.355993], [10.412638, 0.0, 17.891138], [9.095701, 0.0, 23.688736], [4.339091, 1.5585, 17.86699], [15.584154, 1.5585, 23.664588], [14.37076, 0.0, 18.770893], [13.053823, 0.0, 24.56849], [8.189672, 1.5585, 18.761316], [6.872735, 1.5585, 24.558913], [5.991585, 0.0, 19.920573], [17.236648, 0.0, 25.718172], [12.032766, 1.5585, 19.683672], [10.715829, 1.5585, 25.48127], [11.225648, 0.0, 14.677589], [9.908711, 0.0, 20.475187], [8.591774, 0.0, 26.272785], [5.184467, 1.5585, 14.91449], [16.42953, 1.5585, 20.712088], [15.112593, 1.5585, 26.509686], [15.408474, 0.0, 15.82727], [14.091537, 0.0, 21.624868], [12.7746, 0.0, 27.422466], [9.027562, 1.5585, 15.836848], [7.710625, 1.5585, 21.634445], [6.393688, 1.5585, 27.432044], [6.804596, 0.0, 16.707024], [5.487659, 0.0, 22.504622], [16.732722, 0.0, 28.30222], [12.878142, 1.5585, 16.731172], [11.561205, 1.5585, 22.52877], [10.244268, 1.5585, 28.326368], [16.487176, 0.0, 19.191548], [15.170239, 0.0, 24.989146], [10.090612, 1.5585, 19.040414], [8.773675, 1.5585, 24.838012], [13.292058, 0.0, 15.406616], [11.975121, 0.0, 21.204213], [10.658184, 0.0, 27.001812], [7.126622, 1.5585, 15.55775], [5.809685, 1.5585, 21.355347], [17.054748, 1.5585, 27.152945], [7.235431, 0.0, 18.512256], [5.918494, 0.0, 24.309853], [13.420482, 1.5585, 18.454354], [12.103545, 1.5585, 24.251952], [9.981803, 0.0, 16.085907], [8.664866, 0.0, 21.883506], [7.347929, 0.0, 27.681104], [3.796752, 1.5585, 16.143808], [15.041815, 1.5585, 21.941406], [13.724878, 1.5585, 27.739004]]}, "structure_after_relaxing_A": {"symbols": ["O", "O", "O", "O", "O", "O", "O", "O", "O", "O", "O", "O", "O", "O", "O", "O", "O", "O", "O", "O", "O", "O", "O", "O", "O", "O", "O", "O", "O", "O", "In", "In", "In", "Al", "Al", "Al", "In", "In", "Ga", "Ga", "Ga", "Ga", "Ga", "Ga", "Ga", "Ga", "Ga", "Ga", "Ga", "Ga", "O", "O", "O", "O", "O", "O", "O", "O", "O", "O", "O", "O", "O", "O", "O", "O", "O", "O", "O", "O", "O", "O", "O", "O", "O", "O", "O", "O", "O", "O", "In", "In", "Ga", "Ga", "In", "In", "In", "Ga", "Ga", "Ga", "Ga", "Ga", "Ga", "Ga", "Ga", "Ga", "Ga", "Ga", "Ga", "Ga"], "cell": [[12.562, 0.0, 0.0], [0.0, 3.117, 0.0], [5.974742, 0.0, 28.894278]], "positions": [[1.756559, -0.0, 0.635359], [13.010333, 0.0, 6.395587], [11.695272, 0.0, 12.158076], [8.27575, 1.5585, 0.554844], [6.950685, 1.5585, 6.31672], [5.624905, 1.5585, 12.079644], [5.74358, -0.0, 1.469455], [4.424345, 0.0, 7.224719], [3.098494, -0.0, 12.99382], [12.205872, 1.5585, 1.4668], [10.894944, 1.5585, 7.233044], [9.579742, 1.5585, 12.999962], [9.961605, 0.0, 2.602638], [8.643961, 0.0, 8.36485], [7.322578, -0.0, 14.123258], [3.353369, 1.5585, 2.323438], [2.03838, 1.5585, 8.084865], [13.282098, 1.5585, 13.85901], [1.287911, -0.0, 3.123522], [12.534946, 0.0, 8.884637], [7.826798, 1.5585, 3.395166], [6.509401, 1.5585, 9.156256], [5.46101, -0.0, 4.280509], [4.144192, 0.0, 10.038458], [11.683774, 1.5585, 4.314416], [10.366087, 1.5585, 10.073905], [9.465668, 0.0, 5.19438], [8.14895, -0.0, 10.956184], [2.929119, 1.5585, 5.178194], [14.173092, 1.5585, 10.940921], [7.884308, 0.0, 1.876058], [6.566869, 0.0, 7.639704], [5.239089, -0.0, 13.402642], [1.47537, 1.5585, 1.731697], [12.725559, 1.5585, 7.492567], [11.413417, 1.5585, 13.255745], [3.346567, 0.0, 3.853232], [2.029958, 0.0, 9.615513], [9.784325, 1.5585, 4.042486], [8.466555, 1.5585, 9.805037], [11.242413, 0.0, 1.222642], [9.931322, 0.0, 6.993141], [8.613543, -0.0, 12.754368], [4.792523, 1.5585, 1.143966], [3.473101, 1.5585, 6.901427], [14.711058, 1.5585, 12.666746], [12.641864, 0.0, 4.574057], [11.324692, 0.0, 10.334362], [6.415594, 1.5585, 4.59588], [5.097384, 1.5585, 10.35601], [10.417211, 0.0, 17.888703], [9.095701, 0.0, 23.688736], [4.332014, 1.5585, 17.863509], [15.584154, 1.5585, 23.664588], [14.37076, 0.0, 18.770893], [13.055526, 0.0, 24.568946], [8.189672, 1.5585, 18.761316], [6.871963, 1.5585, 24.554079], [5.991585, 0.0, 19.920573], [17.240478, 0.0, 25.721843], [12.032766, 1.5585, 19.683672], [10.714108, 1.5585, 25.477215], [11.221832, 0.0, 14.650607], [9.908711, 0.0, 20.475187], [8.587644, -0.0, 26.277776], [5.184746, 1.5585, 14.919539], [16.42953, 1.5585, 20.712088], [15.118594, 1.5585, 26.513666], [15.396911, -0.0, 15.819709], [14.091537, 0.0, 21.624868], [12.767445, 0.0, 27.41286], [9.035763, 1.5585, 15.840249], [7.710625, 1.5585, 21.634445], [6.406909, 1.5585, 27.435365], [6.807819, 0.0, 16.707453], [5.487659, 0.0, 22.504622], [16.755415, 0.0, 28.315628], [12.879353, 1.5585, 16.725217], [11.561205, 1.5585, 22.52877], [10.229168, 1.5585, 28.31574], [16.487176, 0.0, 19.191548], [15.175364, 0.0, 24.992457], [10.090612, 1.5585, 19.040414], [8.769018, 1.5585, 24.841384], [13.278506, -0.0, 15.396359], [11.975121, 0.0, 21.204213], [10.654302, 0.0, 26.993786], [7.135954, 1.5585, 15.562254], [5.809685, 1.5585, 21.355347], [17.068007, 1.5585, 27.162054], [7.236704, -0.0, 18.513741], [5.918494, 0.0, 24.309853], [13.419165, 1.5585, 18.452678], [12.103545, 1.5585, 24.251952], [9.995978, 0.0, 16.078741], [8.664866, 0.0, 21.883506], [7.357999, -0.0, 27.710484], [3.788258, 1.5585, 16.141801], [15.041815, 1.5585, 21.941406], [13.717909, 1.5585, 27.725452]]}}, "run_times": ["r²SCAN relaxation of a strained layer in the DFT code, 2 runs (20 atoms): 21 to 31 s each on 16 vCPUs (AMD EPYC).", "r²SCAN bands and permittivity of a strained layer in the DFT code, 2 runs (20 atoms): 91 to 161 s each on 16 vCPUs (AMD EPYC, Intel Xeon).", "r²SCAN, HSE06, dielectric-dependent hybrid and spin–orbit levels of a strained layer in the DFT code, 2 runs (20 atoms): 147 to 165 s each on 16 vCPUs (Intel Xeon).", "r²SCAN relaxation of the superlattice (100 atoms): 74 s on 16 vCPUs (AMD EPYC)."]}